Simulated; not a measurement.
{"material": "amorphous SiO₂/largely crystalline HfO₂ with an oxide layer of 75% Po and 25% Ra", "family": "dipole layers between amorphous silica and largely crystalline hafnia", "design": {"dopant": "Ra", "codopant": "Po", "share": 75}, "added_cations_1e14_per_cm2": {"Po": 5.44, "Ra": 1.81}, "method": "Learned potentials made this structure. NEP89 quenched the two films, and PET-MAD relaxed them, and then, with every mass set to 25 u, melted the middle of the stack at 5000 K, held it at 3200 K for 4.5 ps, cooled it to 1400 K in 9 ps and then to 100 K, and relaxed it. r²SCAN at 500 eV (PAW, Γ point, dipole correction) then relaxed it for up to 12 steps, towards 0.12 eV/Å. Atoms tagged 0 stayed where the potentials put them, and those tagged 2 moved as one body. The undoped stacks' and crystalline oxides' values were calculated beforehand in the DFT code, with the same PAW files. A threshold shift is the vacuum step of a blank, which is the same stack with a layer of HfO₂, less this stack's.", "check_against_measurements": "This method missed its check: for six elements, differences between mean shifts were 0.32 V off, where 0.25 was allowed and predicting no change gives 0.44. That supports a large change's direction, and not its size. The other quantities are unchecked. No measured shift was compared for Po. No measured shift was compared for Ra.", "limits": "There is no silicon channel, gate metal or fixed charge, and the layer was put at the interface by hand. The potentials have no explicit long-range electrostatics. PET-MAD's energies favour large dipoles more than r²SCAN's do, so it probably exaggerates differences between layers. The slab's free faces can set its gap. The melt's height is fixed by an assumed volume for each oxide, which the added thickness mostly repeats.", "note": "This is one small glass. Its step scatters from glass to glass by 0.6 to 1.2 V, depending on the layer, so only the mean of many is a prediction. A state's shares are as the DFT code divides it among the atoms, and another division would give other shares.", "zero_of_the_shifts": "The blank only adds HfO₂ to HfO₂, which should shift nothing, yet its vacuum step lies 0.26 ± 0.05 V from that of the stack with no layer, for an unknown cause. So the zero of these shifts is unsure by about that much, and those from the blank were mostly more negative than the measured ones.", "threshold_shift_of_all_cells_V": {"mean": -1.266, "standard_error": 0.074, "cells": 126, "mean_from_the_stack_with_no_layer": -0.997}, "r2SCAN": {"vacuum_step_hafnia_less_silica_eV": 0.156, "slab_gap_eV": 3.117, "highest_filled_state_shares": {"O": 0.95, "Si": 0.0, "Hf": 0.05, "Po": 0.0, "Ra": 0.0}, "lowest_empty_state_shares": {"O": 0.48, "Si": 0.01, "Hf": 0.05, "Po": 0.45, "Ra": 0.0}, "threshold_shift_V": -1.106, "largest_force_left_eV_per_angstrom": 1.101, "dopants": {"Po": {"effective_coordination_number": 3.97, "oxygen_bond_angstrom": 2.11, "share_of_its_oxygens_on_Si": 0.11, "share_of_its_oxygens_on_Hf": 0.61}, "Ra": {"effective_coordination_number": 5.97, "oxygen_bond_angstrom": 2.788, "share_of_its_oxygens_on_Si": 0.0, "share_of_its_oxygens_on_Hf": 0.75}}, "Si_O_Si_bridges": 46, "oxygens_on_one_Si": 4, "O_O_bonds": 0}, "structure_from_the_learned_potentials": {"cell_angstrom": [10.5, 10.5, 30.0], "elements": "O O O O Si O O Si O O O Si O O Si O O Si O O O O O O O O O O Si O Si O Si O O Si O Si O O O O Si O Si O O Si O O Si Si Si O O Si O O O O O Si Si O Si Si O Si Si Si O O O O O O O O O O Hf Hf Hf Hf Hf O Hf O O Hf Hf O O O O O O O O Hf O O O Hf Hf O Hf O O Hf Hf O Hf O O Hf O O O O O O Hf O O Hf Hf Hf O O Hf Hf Hf O Hf O O O O O O O O O O Po O Po Po Po O O O O Po O Ra Ra O O O O O O Po O", "tags": "0100001010110000100011001011011001110111011010101010100011111110001101102121212122212111221212222211221212211112222121111221121121112222111112211111111111111111111111", "positions_angstrom": [[1.927, 1.31, 7.805], [6.666, 9.328, 11.945], [3.949, 4.829, 6.034], [0.362, 1.265, 5.684], [1.901, 1.433, 6.172], [4.692, 8.739, 5.55], [6.714, 6.807, 11.87], [2.369, 4.428, 6.164], [1.068, 1.208, 12.308], [0.579, 6.617, 7.608], [0.036, 6.375, 12.072], [3.131, 7.113, 12.675], [9.398, 4.539, 7.385], [5.057, 4.369, 8.235], [8.849, 8.543, 6.23], [2.846, 0.21, 5.658], [0.502, 9.059, 12.221], [0.757, 1.27, 8.922], [10.086, 7.746, 5.508], [2.122, 8.178, 6.029], [9.126, 0.255, 11.972], [8.578, 4.852, 11.417], [7.41, 8.107, 5.597], [7.438, 3.297, 8.61], [5.107, 2.575, 10.053], [5.612, 6.641, 6.844], [5.229, 8.078, 9.914], [2.278, 7.399, 11.296], [5.364, 5.053, 6.804], [0.349, 3.763, 12.056], [3.703, 4.081, 13.352], [6.166, 9.104, 7.668], [8.04, 3.655, 7.133], [2.861, 3.138, 12.282], [0.115, 5.055, 9.726], [8.921, 8.045, 9.366], [9.86, 1.13, 8.117], [0.221, 0.026, 11.612], [4.658, 9.642, 16.282], [1.227, 2.454, 10.003], [2.357, 2.89, 5.61], [8.235, 9.387, 9.936], [7.42, 5.79, 10.824], [6.804, 4.389, 6.323], [1.463, 2.643, 11.635], [1.598, 4.3, 7.62], [4.663, 0.91, 12.174], [5.981, 8.136, 6.36], [7.013, 1.139, 10.904], [1.528, 5.65, 5.409], [5.369, 1.156, 10.765], [9.491, 1.085, 6.53], [6.002, 3.682, 9.324], [8.904, 10.156, 6.078], [3.611, 9.394, 7.856], [0.962, 7.053, 6.09], [2.359, 7.568, 13.99], [10.405, 7.876, 9.976], [8.044, 6.717, 9.665], [0.58, 0.041, 10.016], [6.24, 4.828, 10.414], [7.784, 10.265, 11.197], [5.746, 8.06, 11.464], [8.875, 8.168, 7.804], [4.966, 9.235, 8.747], [0.256, 5.11, 8.123], [4.492, 8.022, 12.476], [10.174, 4.996, 11.285], [3.306, 9.262, 6.256], [0.697, 7.693, 11.374], [4.985, 0.077, 9.626], [8.444, 2.309, 6.31], [2.511, 6.632, 24.529], [9.506, 2.469, 19.902], [2.507, 1.383, 24.532], [6.645, 0.313, 14.498], [6.009, 9.073, 24.587], [8.247, 6.039, 15.665], [4.256, 1.423, 22.577], [8.02, 4.196, 14.05], [9.51, 5.261, 23.057], [4.259, 2.676, 24.162], [0.76, 7.925, 24.159], [9.766, 9.281, 18.367], [7.758, 7.926, 24.159], [9.642, 8.067, 20.135], [0.676, 6.749, 20.566], [3.222, 0.548, 18.125], [7.758, 1.425, 22.577], [0.76, 2.675, 24.16], [0.76, 1.559, 20.462], [2.51, 9.073, 24.591], [1.735, 9.807, 15.743], [0.761, 4.147, 22.771], [0.755, 1.424, 22.575], [2.51, 3.824, 24.589], [9.508, 6.63, 24.529], [7.756, 6.675, 22.574], [1.439, 5.709, 16.49], [2.403, 9.564, 19.238], [6.008, 6.632, 24.529], [9.51, 3.821, 24.582], [4.189, 8.577, 18.884], [2.512, 0.011, 23.062], [3.435, 4.926, 16.68], [6.009, 1.383, 24.532], [6.009, 5.262, 23.058], [0.607, 0.275, 18.822], [6.545, 7.97, 15.269], [7.651, 8.868, 20.631], [3.737, 4.046, 19.881], [7.759, 9.398, 22.771], [6.009, 0.012, 23.062], [9.51, 9.07, 24.583], [6.01, 3.823, 24.586], [7.887, 1.412, 20.458], [4.257, 6.673, 22.572], [9.545, 4.092, 17.025], [3.948, 1.362, 15.038], [2.25, 0.115, 20.913], [7.542, 2.315, 16.004], [4.259, 4.146, 22.772], [4.259, 7.924, 24.159], [9.303, 9.878, 16.479], [9.456, 0.091, 21.074], [7.76, 2.676, 24.16], [8.454, 8.14, 15.863], [1.708, 7.844, 15.909], [4.259, 9.396, 22.773], [3.603, 7.054, 16.336], [2.505, 0.952, 16.37], [4.258, 6.973, 20.364], [9.511, 0.011, 23.06], [0.763, 9.398, 22.773], [2.51, 5.261, 23.059], [7.759, 4.148, 22.77], [6.264, 7.596, 20.212], [2.393, 7.937, 20.551], [1.119, 8.285, 18.039], [8.404, 7.774, 17.745], [9.787, 5.401, 20.907], [9.51, 1.379, 24.532], [0.758, 6.672, 22.575], [2.187, 2.856, 20.196], [6.634, 2.654, 19.607], [4.795, 10.284, 14.052], [9.771, 1.99, 14.742], [5.266, 7.929, 17.112], [10.165, 5.162, 15.379], [6.444, 5.466, 14.474], [5.501, 5.086, 16.259], [2.518, 5.437, 20.896], [3.833, 5.799, 18.718], [7.994, 10.228, 19.054], [7.838, 2.12, 14.01], [5.316, 3.8, 13.504], [7.75, 5.039, 19.239], [5.71, 1.397, 17.623], [10.31, 7.361, 15.312], [3.817, 3.398, 17.921], [6.398, 10.417, 20.988], [1.158, 2.357, 16.539], [5.346, 5.126, 20.75], [3.602, 5.58, 12.686], [9.657, 1.995, 16.819], [3.083, 4.166, 14.845]]}, "structure_after_r2SCAN": {"cell_angstrom": [10.5, 10.5, 30.0], "elements": "O O O O Si O O Si O O O Si O O Si O O Si O O O O O O O O O O Si O Si O Si O O Si O Si O O O O Si O Si O O Si O O Si Si Si O O Si O O O O O Si Si O Si Si O Si Si Si O O O O O O O O O O Hf Hf Hf Hf Hf O Hf O O Hf Hf O O O O O O O O Hf O O O Hf Hf O Hf O O Hf Hf O Hf O O Hf O O O O O O Hf O O Hf Hf Hf O O Hf Hf Hf O Hf O O O O O O O O O O Po O Po Po Po O O O O Po O Ra Ra O O O O O O Po O", "tags": "0100001010110000100011001011011001110111011010101010100011111110001101102121212122212111221212222211221212211112222121111221121121112222111112211111111111111111111111", "positions_angstrom": [[1.927, 1.31, 7.805], [6.641, 9.31, 11.891], [3.949, 4.829, 6.034], [0.362, 1.265, 5.684], [1.901, 1.433, 6.172], [4.692, 8.739, 5.55], [6.668, 6.816, 11.847], [2.369, 4.428, 6.164], [1.026, 1.233, 12.296], [0.579, 6.617, 7.608], [-0.04, 6.415, 12.039], [3.033, 7.119, 12.574], [9.398, 4.539, 7.385], [5.057, 4.369, 8.235], [8.849, 8.543, 6.23], [2.846, 0.21, 5.658], [0.575, 9.064, 12.162], [0.757, 1.27, 8.922], [10.086, 7.746, 5.508], [2.122, 8.178, 6.029], [9.129, 0.164, 11.94], [8.553, 4.834, 11.41], [7.41, 8.107, 5.597], [7.438, 3.297, 8.61], [5.106, 2.553, 10.016], [5.612, 6.641, 6.844], [5.202, 8.047, 9.874], [2.238, 7.322, 11.142], [5.364, 5.053, 6.804], [0.338, 3.801, 12.03], [3.577, 4.11, 13.374], [6.166, 9.104, 7.668], [8.04, 3.655, 7.133], [2.807, 3.136, 12.29], [0.095, 5.074, 9.715], [8.874, 8.05, 9.362], [9.86, 1.13, 8.117], [0.219, 0.024, 11.597], [4.827, 10.066, 16.318], [1.198, 2.468, 9.988], [2.357, 2.89, 5.61], [8.169, 9.391, 9.888], [7.392, 5.777, 10.831], [6.804, 4.389, 6.323], [1.421, 2.662, 11.621], [1.598, 4.3, 7.62], [4.758, 0.919, 12.186], [5.981, 8.136, 6.36], [7.039, 1.146, 10.848], [1.528, 5.65, 5.409], [5.386, 1.151, 10.759], [9.491, 1.085, 6.53], [5.997, 3.672, 9.32], [8.904, 10.156, 6.078], [3.611, 9.394, 7.856], [0.962, 7.053, 6.09], [2.148, 7.591, 13.797], [10.359, 7.905, 9.952], [8.02, 6.707, 9.673], [0.605, 0.041, 10.0], [6.218, 4.804, 10.428], [7.773, 10.264, 11.176], [5.691, 8.068, 11.428], [8.875, 8.168, 7.804], [4.966, 9.235, 8.747], [0.256, 5.11, 8.123], [4.411, 8.024, 12.403], [10.145, 5.013, 11.267], [3.306, 9.262, 6.256], [0.685, 7.695, 11.322], [4.999, 0.061, 9.627], [8.444, 2.309, 6.31], [1.989, 7.257, 24.225], [9.007, 3.097, 19.621], [1.985, 2.008, 24.228], [6.88, 0.183, 14.344], [5.486, 9.697, 24.284], [7.869, 6.762, 15.274], [3.734, 2.047, 22.274], [7.685, 4.632, 14.025], [8.987, 5.886, 22.754], [3.737, 3.301, 23.858], [0.238, 8.549, 23.855], [9.275, 9.891, 17.995], [7.236, 8.55, 23.855], [9.146, 8.628, 19.688], [0.175, 7.34, 20.292], [2.597, 0.983, 17.471], [7.236, 2.05, 22.273], [0.237, 3.299, 23.856], [0.264, 2.194, 20.183], [1.987, 9.698, 24.287], [1.721, 10.177, 15.044], [0.238, 4.771, 22.467], [0.233, 2.049, 22.272], [1.987, 4.449, 24.285], [8.985, 7.254, 24.226], [7.234, 7.3, 22.271], [1.059, 6.186, 16.153], [1.891, 10.192, 18.855], [5.485, 7.256, 24.226], [8.987, 4.445, 24.279], [3.737, 9.178, 18.626], [1.989, 0.636, 22.759], [3.038, 5.443, 16.502], [5.486, 2.008, 24.228], [5.486, 5.886, 22.755], [0.076, 0.869, 18.566], [5.995, 8.26, 14.933], [7.203, 9.521, 20.322], [3.324, 4.632, 19.738], [7.236, 10.023, 22.468], [5.487, 0.636, 22.758], [8.987, 9.694, 24.279], [5.487, 4.448, 24.282], [7.389, 2.08, 20.184], [3.734, 7.298, 22.269], [9.14, 4.617, 16.61], [4.074, 1.543, 14.817], [1.774, 0.732, 20.55], [6.914, 2.691, 15.813], [3.736, 4.771, 22.468], [3.736, 8.548, 23.856], [9.1, 10.585, 16.071], [8.909, 0.661, 20.783], [7.237, 3.301, 23.856], [7.969, 8.969, 15.317], [1.353, 8.32, 15.616], [3.737, 10.021, 22.469], [3.254, 7.626, 16.202], [2.205, 1.438, 15.643], [3.765, 7.606, 20.142], [8.988, 0.636, 22.756], [0.24, 10.022, 22.469], [1.987, 5.886, 22.755], [7.236, 4.772, 22.467], [5.804, 8.259, 19.813], [1.862, 8.557, 20.175], [0.682, 8.94, 17.586], [7.787, 8.614, 17.186], [9.296, 6.008, 20.615], [8.987, 2.004, 24.228], [0.236, 7.297, 22.271], [1.735, 3.459, 20.005], [6.027, 3.326, 19.542], [4.895, 10.265, 14.137], [9.084, 2.426, 14.307], [4.939, 8.273, 17.14], [9.717, 5.732, 15.075], [6.096, 5.981, 14.422], [5.139, 5.649, 16.197], [2.033, 6.064, 20.592], [3.455, 6.401, 18.497], [7.56, 10.884, 18.722], [7.069, 2.621, 13.893], [5.167, 3.884, 13.556], [7.267, 5.616, 18.984], [5.123, 1.841, 17.6], [9.891, 8.015, 15.038], [3.318, 3.993, 17.807], [5.903, 11.035, 20.652], [0.674, 2.675, 15.859], [4.898, 5.829, 20.55], [3.535, 5.6, 12.669], [9.253, 2.424, 16.339], [2.881, 4.252, 14.839]]}, "run_times": ["melt and quench of 2 cells with the learned potential PET-MAD, 64 runs (166 atoms): 2,063 to 6,003 s each on 4 vCPUs (AMD EPYC, Intel Xeon).", "r²SCAN relaxation, 128 runs (166 atoms): 557 to 3,109 s each on 16 vCPUs (AMD EPYC, Intel Xeon).", "HSE06 single point, 4 runs (166 atoms): 847 to 1,569 s each on 16 vCPUs (AMD EPYC, Intel Xeon)."]}